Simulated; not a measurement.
{"formula": "YNiAl", "space_group": "Pbcm", "property": "Bader charges", "method": {"name": "r²SCAN, with Bader's analysis of the density", "program": "our DFT code", "known_error": "In our tests on over 100 crystals, our DFT code's and VASP's mean charges of an element differed by 0.01 e in the median, and by about 0.3 e at most, in perchlorates, where our DFT code's match a calculation with all the electrons."}, "notes": ["A Bader charge is not an oxidation state: in a salt it's usually smaller, and in an alloy it also counts how the atoms share the space.", "Our own script averages the atoms' charges, and gives any maximum of the density on a bond between two like atoms of a non-metal or metalloid to those atoms.", "Electrons between the atoms, as in an electride, count as an atom's unless the density has a maximum there."], "caution": "The crystal's structure or ground state is in some doubt; see the notes after the results.", "structure": {"cell": {"a": 5.43, "b": 7.594, "c": 5.302}, "sites": [["Y", "4d", 0.1477, 0.0987, 0.25], ["Ni", "4d", 0.3617, 0.4672, 0.25], ["Al", "4c", 0.6226, 0.25, 0]], "relaxed_in": "r²SCAN", "starting_structure": "a calculated one from the Alexandria database"}, "values": {"mean_charges_e": {"Y": 1.52, "Ni": -2.17, "Al": 0.65}, "mean_basin_volumes_Å3": {"Y": 16.4, "Ni": 24.0, "Al": 14.2}}, "ground_state": {"method": "r²SCAN", "program": "our DFT code", "energy_above_hull_meV_per_atom": 17, "magnetic_order": "none"}, "notes_on_the_results": {"notes": ["The remaining notes are on the crystal's structure and ground state.", "The crystal lies 17 meV per atom above another structure of this formula, one built by analogy with a form of YNiGa, in space group Pnma.", "Another structure of this formula, one from the Materials Project in space group P-62m, lies 8 meV per atom below the crystal."]}, "run_times": {"this_property": ["Our DFT code, r²SCAN single point with Bader charges (12 atoms, 420 k-points): 22 s on 16 vCPUs (Intel Xeon)."]}}